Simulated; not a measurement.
{"formula": "BiSc3S6", "space_group": "P2_1/m", "property": "surface energy and band edges", "of": {"face": "(0 0 1)", "termination": "Sc, with S at 0.26 Å beneath it as cut"}, "method": {"name": "r²SCAN on a slab, with HSE06 for the band edges that are marked so", "program": "dft", "known_error": "In our tests on ten faces, ionisation energies were on average 0.4 eV off in HSE06 and 0.8 in r²SCAN, and up to 1.1 and 1.7 too low (MgO), and seven faces' affinities 0.3 and 0.4 eV off on average, and up to 0.9 and 1.2; the surface energy is untested."}, "notes": ["The cut parts a slightly buckled plane of atoms, and a face that ends in the whole plane can have very different values.", "The cut breaks 19.5 Sc–S (2.62 to 2.87 Å) and 4.9 Bi–S (2.86 Å) bonds per nm², for the two new faces together.", "The slab is bare and stoichiometric. A learned potential (PET-OMat) chose its cut and starting positions, from which r²SCAN relaxed it, with its middle held. A reconstruction may have been missed.", "The remaining notes are on the crystal's structure and ground state.", "Without spin–orbit coupling, the gap in r²SCAN of a compound of Pb, Bi or Po can be far wider than the real one, as it is in PbTe and Bi₂Te₃.", "With spin–orbit coupling a gap in r²SCAN is usually too narrow, so it needn't be nearer the real one than the gap without."], "caution": "Some of these results are doubtful; see the notes after them.", "values": {"surface_energy_J_per_m2": 0.68, "ionisation_energy_eV": 5.56, "electron_affinity_eV": 3.72, "ionisation_energy_hse06_eV": 5.85, "electron_affinity_hse06_eV": 3.42, "gap_at_face_eV": 1.84, "tensile_surface_stress_averaged_over_directions_N_per_m": -0.6, "outer_atoms_move_out_from_slab_middle_A": {"Sc": -0.51}}, "structure": {"cell": {"a": 10.748, "b": 3.813, "c": 10.882, "beta": 109.63}, "sites": [["Bi", "2e", 0.0355, 0.25, 0.1917], ["Sc", "2e", 0.1607, 0.25, 0.5858], ["Sc", "2e", 0.4416, 0.25, 0.337], ["Sc", "2e", 0.6693, 0.25, 0.9953], ["S", "2e", 0.1223, 0.25, 0.97], ["S", "2e", 0.3911, 0.25, 0.5576], ["S", "2e", 0.4801, 0.25, 0.1144], ["S", "2e", 0.7215, 0.25, 0.7715], ["S", "2e", 0.7976, 0.25, 0.247], ["S", "2e", 0.9197, 0.25, 0.5837]], "relaxed_in": "r²SCAN", "starting_structure": "a calculated one from the Alexandria database", "slab": {"atoms": 40, "thickness_A": 20.5, "surface_cell": {"a": 3.81, "b": 10.75, "gamma": 90.0}}}, "ground_state": {"method": "r²SCAN", "program": "dft", "energy_above_hull_meV_per_atom": 47, "magnetic_order": "none"}, "notes_on_the_results": {"notes": ["Relaxing forms new Sc–S bonds of 2.59 Å in place of severed ones.", "It moves S atoms by up to 1.3 Å, so the values are of a face that has rearranged, and may no longer end as it was cut.", "The surface stress isn't converged with thickness: a thinner slab gives -0.9 N/m.", "The values leave out spin–orbit coupling, which takes the crystal's gap from 1.84 to 1.56 eV, and can move both band edges."]}, "run_times": {"this_property": ["The learned potential PET-OMat, first guess at the structure, which DFT may not use (20 atoms): 9 s on 4 vCPUs (Intel Xeon).", "The learned potential PET-OMat, screening and relaxations of candidate slabs, 3 runs (at most 128 atoms): from 47 s (1 face) to 4.8 min (13 faces) on 16 vCPUs, summing to 7.4 min.", "r²SCAN relaxation in a fixed cell (40 atoms, 10 k-points, cell with vacuum, 5 steps): 97 s on 4 vCPUs (Intel Xeon Platinum 8488C).", "r²SCAN single point, 3 runs: from 13 s (20 atoms, 36 k-points) to 88 s (40 atoms, 12 k-points, cell with vacuum) on 4 vCPUs, summing to 2.3 min.", "r²SCAN relaxation in a fixed cell, 5 runs (10 k-points, cell with vacuum): from 10 s (20 atoms, 5 steps) to 2.7 min (60 atoms, 7 steps) on 16 vCPUs, summing to 4.3 min.", "r²SCAN single point, 10 runs: from 7 s (40 atoms, 18 k-points) to 4.8 min (120 atoms, 40 k-points, cell with vacuum) on 16 vCPUs, summing to 12 min.", "r²SCAN single point, 4 runs: from 33 s (20 atoms, 12 k-points, cell with vacuum) to 52 s (40 atoms, 4 k-points, cell with vacuum) on 4 vCPUs (Intel Xeon), summing to 2.9 min.", "r²SCAN single point with band energies, 3 runs (12 k-points, bands at 21 k-points, cell with vacuum): from 30 s (40 atoms) to 56 s (60 atoms) on 16 vCPUs (AMD EPYC), summing to 2.3 min.", "r²SCAN single point with band energies, 2 runs (20 atoms, bands at 1 k-point): 12 s (18 k-points) and 16 s (30 k-points) on 4 vCPUs (Intel Xeon).", "HSE06 single point with band energies (20 atoms, 30 k-points, bands at 4 k-points): 38 s on 16 vCPUs (AMD EPYC).", "HSE06 single point, 3 runs (cell with vacuum): from 61 s (40 atoms, 8 k-points) to 2.1 min (40 atoms, 4 k-points) on 16 vCPUs, summing to 5.1 min.", "Together these used 9.0 vCPU-hours.", "These runs were for 4 cuts of its faces together."]}}